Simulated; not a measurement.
{"formula": "CuMg2AlSe4", "space_group": "I-42m", "property": "point defect", "of": {"defect": "V on Mg's site"}, "method": {"name": "HSE06 supercell at one k-point, with the atoms held where r²SCAN left them after a search in PBEsol, and corrected for its size", "program": "VASP 6.6.1, with our DFT code for the band gap and the permittivities, and pydefect 0.10.1 for the correction", "known_error": "Twelve levels of V to Ni in five semiconductors, none an oxide or halide, lay 0.2 eV too near the valence band on average and up to 0.75."}, "notes": ["Charges from +3 to −3 were calculated, in a supercell of 48 atoms whose images lie 10.8 Å apart. There, at one mean-value k-point, away from Γ, VASP relaxed 40 defect structures with PBEsol, and then, with r²SCAN, the best at each charge that the defect held. A relaxation stops, often at its first step in the second functional, once it is predicted to gain under 4 meV more in the first or 8 meV in the second, and that gain is counted. One that runs out of steps may have up to 50 meV left. The size correction (after Kumagai and Oba) uses a static permittivity of 7.5 to 7.7 by axis.", "VASP then ran HSE06 on four of the defect's structures and on the perfect cell, with the atoms held. Those are the states that were stable in r²SCAN or might become so, with any other spin that lay lowest in PBEsol but that neither of the two could hold, and the hybrid hasn't tested any other charge. The valence-band top is the perfect cell's highest level, moved by r²SCAN's step from its k-point to the true top, and the gap of 2.7 eV is HSE06's by our DFT code.", "Where V has a partly filled d or f shell, its levels are less sure, since its structures and spins come from semilocal functionals, and a hybrid too can misplace such a shell.", "Only the nearest neighbours are listed, so longer bonds may be left out.", "The remaining notes are on the crystal's structure and ground state.", "r²SCAN puts Cu's and Ag's filled d levels too high, so such a compound's gap is typically 0.6 to 1.1 eV too narrow, and can close."], "caution": "Some of these results are doubtful; see the notes after them.", "values": {"host_band_gap_eV": 2.72, "stable_charges": [1, 0], "transition_levels": [{"charges": "+1/0", "above_valence_band_eV": 1.1, "below_conduction_band_eV": 1.62}]}, "structure": {"cell": {"a": 5.767, "c": 11.493}, "sites": [["Cu", "2a", 0, 0, 0], ["Mg", "4d", 0, 0.5, 0.25], ["Al", "2b", 0, 0, 0.5], ["Se", "8i", 0.2457, 0.2457, 0.3844]], "relaxed_in": "r²SCAN", "starting_structure": "a calculated one from the Alexandria database"}, "ground_state": {"method": "r²SCAN", "program": "our DFT code", "energy_above_hull_meV_per_atom": 18, "magnetic_order": "none"}, "notes_on_the_results": {"notes": ["As the Fermi level rises through the gap, the defect's charge goes from +1 to 0. (+1/0) lies 1.10 eV above the valence-band top and 1.62 eV below the conduction-band bottom. No negative state was found to be stable in the gap (though the crossing (0/−1) lies only 0.30 eV inside the conduction band).", "Counting from the valence-band top, the study from r²SCAN's energies, in the same gap, has (+1/0) at 1.41 eV.", "At a charge of +1, with two unpaired electrons and 90% of the atoms' spin on one V, it has 4 Se at 2.48 Å, where Mg had 4 Se at 2.56 Å. At a charge of 0, with three unpaired electrons and 96% of the atoms' spin on one V, it has 4 Se at 2.57 Å, where Mg had 4 Se at 2.56 Å.", "In HSE06 some of the charge is in a band at a charge of +3, so that state is left out.", "HSE06 often makes so wide a gap too narrow, by a few tenths of an eV or, in the widest, by over 2 eV, so levels may lie further from one edge or both than is given, and one just inside the true gap may be missed."]}, "run_times": {"this_property": ["Our DFT code, r²SCAN single point (8 atoms, 75 k-points): 10 s on 4 vCPUs (AMD EPYC).", "Our DFT code, HSE06 single point with band energies (8 atoms, 75 k-points, bands at 2 k-points): 40 s on 16 vCPUs (AMD EPYC).", "Our DFT code, r²SCAN single point with band energies (8 atoms, 5×5×5 k-mesh, bands at 4 k-points): 11 s on 4 vCPUs (AMD EPYC).", "Our DFT code, r²SCAN DFPT Γ-point phonons, permittivity and Born charges with their ground state (8 atoms, 75 k-points, further k-points of its own for the field's response): 34 s on 16 vCPUs (AMD EPYC).", "pydefect, finite-size charge corrections, 45 runs: 2 to 7 s each on 4 vCPUs, summing to 1.9 min.", "Its runs, timed or not, include those on the perfect crystal, and the semilocal search for the defect's structures."]}}